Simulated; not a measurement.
{"formula": "Rb2GeI2Cl2", "space_group": "I4/mmm", "property": "orbital make-up of the electronic states", "method": {"name": "r²SCAN+rVV10, with Löwdin's projections of the states", "program": "our DFT code", "known_error": "In our tests on 61 crystals, our DFT code and VASP agreed within 0.05 eV on a centre and 1 point on a share nine times in ten, but another choice of orbitals often changes a share by 10 to 60% of itself, and typically moves a centre by 0.1 eV, or by 0.3 for an early metal's d and 0.7 for a metal's p."}, "notes": ["Our DFT code projects the states on free atoms' orbitals, made orthogonal by Löwdin's method, and our own script averages over energy, so counts and shares are approximate.", "A shell's centre is the mean energy of the middle 80% of its filled states, over all its element's atoms, and its marks are the means around their 10% and 90% points. Its count includes its share of the bonds, so a formally empty shell has one too.", "Energies are from the valence-band top, and states are counted down to −17 eV. A shell may have gaps between its marks, so its centre is a mean and needn't be a level. Weight in a distant band can pull a mark far out, and the centre too.", "The shares of the highest filled and the lowest empty state are means over any states that are degenerate with them. Those within 0.3 eV can differ, since a flatter band nearby can outweigh that state.", "The rest of the states lies in shells that aren't named, such as most elements' outer s, or in no orbital, as between the atoms. Most metals' empty p shells aren't projected on, so their neighbours' counts and shares take in part of that weight.", "These states are calculated without spin–orbit coupling, which would split I 5p and Rb 4p.", "The remaining notes are on the crystal's structure and ground state.", "The gap of a halide in r²SCAN+rVV10 is typically 25 to 35% too narrow, by our tests."], "values": {"filled_shells": {"Rb 4p": {"electrons_per_atom": 6.0, "centre_eV": -10.68, "lower_mark_eV": -10.7, "upper_mark_eV": -10.6}, "Ge 4s": {"electrons_per_atom": 1.9, "centre_eV": -6.74, "lower_mark_eV": -10.5, "upper_mark_eV": -0.9}, "Ge 4p": {"electrons_per_atom": 1.7, "centre_eV": null, "lower_mark_eV": null, "upper_mark_eV": -2.2}, "I 5p": {"electrons_per_atom": 5.5, "centre_eV": -1.79, "lower_mark_eV": -3.0, "upper_mark_eV": -1.2}, "Cl 3p": {"electrons_per_atom": 5.5, "centre_eV": -3.6, "lower_mark_eV": -5.6, "upper_mark_eV": -2.3}}, "shares_within_0.3_eV_of_the_valence_band_top_percent": {"Ge 4s": 31, "Cl 3p": 31, "I 5p": 30, "Ge 4p": 5, "the rest": 3}, "shares_within_0.3_eV_of_the_conduction_band_bottom_percent": {"Ge 4p": 79, "I 5p": 3, "Cl 3p": 3, "Ge 4s": 1, "the rest": 15}, "shares_of_the_highest_filled_state_percent": {"Cl 3p": 38, "Ge 4s": 35, "I 5p": 25, "the rest": 2}, "shares_of_the_lowest_empty_state_percent": {"Ge 4p": 81, "I 5p": 3, "the rest": 16}}, "structure": {"cell": {"a": 5.241, "c": 17.941}, "sites": [["Rb", "4e", 0, 0, 0.372], ["Ge", "2a", 0, 0, 0], ["I", "4e", 0, 0, 0.1671], ["Cl", "4c", 0, 0.5, 0]], "relaxed_in": "r²SCAN+rVV10", "starting_structure": "a calculated one from the Open Quantum Materials Database"}, "ground_state": {"method": "r²SCAN+rVV10", "program": "our DFT code", "energy_above_hull_meV_per_atom": 0, "magnetic_order": "none"}, "notes_on_the_results": {"notes": ["Part of Ge 4p lies far down, among the s bands, which pull its lower mark down to −14.7 eV, and can pull its centre too, which comes out at −5.38 eV, so neither is given as a value.", "The highest energy at which Rb 4p holds most of the states is −10.52 eV, and the next band begins 1.30 eV above that."]}, "run_times": {"this_property": ["Our DFT code, r²SCAN+rVV10 single point with density of states (7 atoms, 5×5×5 k-mesh, 11×11×11 k-mesh for the density of states): 18 s on 16 vCPUs (Intel Xeon)."]}}